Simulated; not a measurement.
{"property": "core-level binding energies and their shifts (XPS)", "surface": "β-Si₃N₄(0001) with 6.0 NH₂ and 6.0 NH per nm²", "species": "APTES ((3-aminopropyl)triethoxysilane), adsorbed whole. No atom of it is within bonding distance of the surface. It donates 2 hydrogen bonds and accepts 1 hydrogen bond.", "structure_from": "r²SCAN+rVV10 in our DFT code relaxed it, after a search with a learned potential. It's the lowest structure found in which the adsorbate stays whole, and its reactions, which may lead lower, weren't searched for. In that functional it lies at -1.00 eV from the clean slab and the free adsorbate.", "series": ["Core levels after adsorption of APTES on the metals, nitrides and oxides that meet in selective deposition, changing the surface"], "slab": "The slab was cut from the bulk crystal, with five atomic planes. Its lowest layers are held at the bulk's places, and their cut bonds are capped with H. Its top was annealed with the learned potential PET-MAD-S 1.6, and r²SCAN+rVV10 then chose among several forms. Here its cell has 46 Si, 70 N, 68 H, 9 C and 3 O in all, on 1.50 nm², which makes 0.67 of the added species per nm². The crystal's own narrow channels run straight through the slab, to its held back.", "definition": "A binding energy is the energy that takes one electron out of that atom's core shell, with the other electrons relaxed and the nuclei held, as in the main line of an X-ray photoelectron spectrum (XPS). It counts from the clean face's vacuum level, with the substrate's own lines held where they are on the clean face, as spectra are aligned in practice. A measured spectrum counts from the sample's Fermi level, and so lies several eV lower, so it's the distances between the lines here, the substrate's included, that compare with one. A shift is this line less the other, so that a positive one is a higher binding energy. Its initial-state part is the change in the depth of the shell's Kohn–Sham level without a hole, and its final-state part is the rest, which is negative where the hole is better screened. Satellites, multiplets and vibrations are left out.", "method": "Plane-wave PAW DFT in VASP 6.6.1, in r²SCAN, HSE06 and PBEsol, all on that one structure, with a cutoff of 450 eV, real-space projectors, Gaussian smearing of 0.05 eV, the Γ point, and the Coulomb kernel cut off across the vacuum. The PAW files are Si_GW, N_GW, H, C and O. Each energy is the difference of two self-consistent total energies, with and without the hole (ΔSCF). The hole is spherical and has no spin, and the rest of the core is frozen. The runs have no spin. The electron leaves the slab. Our own classical correction turns the thin slab, with a hole in every cell, into a thick solid with one hole. It treats the hole as a charge in a layered dielectric (after Komsa and Pasquarello, Phys. Rev. Lett. 110, 095505, 2013), whose permittivity is the slab's own answer to a field in r²SCAN. With a hole the bands' fillings are held, with few or no empty bands, so VASP's warnings of too few bands and of their order are expected. The energy is minimised until a step gains under 3 meV, or for at most 16 steps (twice, if those still gain over 30), in PBEsol from the ground state's orbitals, and then in each other functional from the last one's. That aims at the state which grows out of the ground state, though where the hole pulls an empty level down, electrons can drift into it. Charges are Bader's, from critic2, and count the hole's own. They're only a rough guide to a shift, since a hole makes its atom's basin swell, and the border between two atoms of one element moves easily. So a species' gain of Bader electrons overstates what the hole draws from the slab, most of all where its atom is bonded to the surface. A bond here is a distance within about 0.4 Å of the sum of two covalent radii.", "scale": "The calculation gives only differences, so each functional is made to match one measured line of each element, which no shift depends on: Si 2p3/2 at 107.1 eV in SiH4 gas (our estimate from the 107.3 eV that Ozaki et al., 2016 give for Si 2p, which we take for the doublet's centre); O 1s at 539.9 eV in H2O gas (as given by Ozaki et al., 2016); N 1s at 405.52 eV in NH3 gas (as given by Jana and Herbert, 2023); C 1s at 290.84 eV in CH4 gas (as given by Wang and Chong, 2025).", "known_errors": "Our lab check was on OH, water and small molecules on oxides, half of them on TiO₂. r²SCAN missed 14 measured shifts between two lines of one element in one sample by 0.30 eV on average, or 11% of their mean size (HSE06 by 0.31 eV and PBEsol by 0.29 eV), and by 1.1 at most, and had the right sign in 14 of the 14 of 0.2 eV or more. It missed 4 distances between lines of unlike elements by 0.34 eV on average, or 0.16% (HSE06 by 0.26 eV and PBEsol by 0.53 eV), and by 0.5 at most. That met our own marks. It had no case like this one, with such a species on this sort of substrate, so these values' errors may be larger. On the molecules by which we chose the PAW files, r²SCAN's shifts differed on average from those of all-electron PySCF, whose whole core relaxes, by 0.18 eV for Si (7%; 6 molecules; 0.11 eV in the final-state part alone), 0.03 eV for O (2%; 8 molecules; 0.05 eV in the final-state part alone), 0.04 eV for N (1%; 8 molecules; 0.02 eV in the final-state part alone) and 0.05 eV for C (1%; 10 molecules; 0.03 eV in the final-state part alone). In tests on a few insulators and semiconductors, a line moved by 0.03 eV on average and 0.16 at most with the holes twice as far apart, at the same coverage (21 holes, in PBEsol); by 0.03 eV on average and 0.10 at most with a thicker slab (9 holes, in PBEsol); by 0.01 eV on average and 0.08 at most with a finer k-mesh (15 holes, in PBEsol); by 0.03 eV on average and 0.13 at most with a cutoff of 600 eV and exact projectors (9 holes, in r²SCAN). Between our thin slabs of one compound, the distance of the substrate's own lines from each other varies by up to about 0.4 eV (0.7 in SrTiO₃). No shift of a surface species from a free molecule was checked against measurements, and such a one also has the error of the face's vacuum level. The lines are for this coverage, and include the field of the species in the other cells. In three PBEsol tests outside metals, a quarter of the coverage moved a line by 0.14 to 0.37 eV, or 14 to 27% of the species' change to the vacuum level. A line also depends on its structure: bonds 0.02 Å shorter moved one molecule's Hf 4f by 0.22 eV.", "substrate": {"about": "Its own lines are of a hole on one atom near the clean slab's middle, which is only 4 Å under its outermost atoms, moved by their initial-state shifts to the mean of that element's atoms there.", "binding_energy_eV": {"Si 2p3/2": {"r²SCAN": 104.67, "HSE06": 104.68, "PBEsol": 104.55}, "N 1s": {"r²SCAN": 400.42, "HSE06": 400.44, "PBEsol": 400.55}}, "standard_deviation_of_those_atoms'_levels_in_r²SCAN_eV": {"Si": 0.05, "N": 0.1}, "electronic_permittivity_in_the_slab's_middle_in_r²SCAN": 4.1, "change_of_the_vacuum_level_from_the_clean_face's_in_r²SCAN_eV": -0.11}, "lines": [{"line": "Si 2p3/2", "atom": "Si1", "which_is": "Si in APTES (which has no bond to the surface), bonded to 3 O and C", "atoms_like_it_with_itself": 1, "bond_lengths_ang": {"O": [1.63, 1.64, 1.64], "C": [1.85]}, "height_over_the_clean_face's_outermost_heavy_atom_ang": 3.4, "binding_energy_eV": {"r²SCAN": 106.26, "HSE06": 106.31, "PBEsol": 106.13}, "shifts": [{"from": "the substrate's own line", "eV": {"r²SCAN": 1.59, "HSE06": 1.63, "PBEsol": 1.58}, "initial-state_part_in_r²SCAN_eV": 0.8, "final-state_part_in_r²SCAN_eV": 0.79}, {"from": "free APTES's Si bonded to 3 O and C", "eV": {"r²SCAN": -0.57, "HSE06": -0.57, "PBEsol": -0.61}, "initial-state_part_in_r²SCAN_eV": 0.17, "final-state_part_in_r²SCAN_eV": -0.74}], "in_r²SCAN": {"bader_charge_without_and_with_the_hole_e": [3.09, 2.94], "species'_gain_of_bader_electrons_with_the_hole": 0.06, "correction_for_the_hole's_images_already_included_eV": 2.65}}, {"line": "O 1s", "atom": "O2", "which_is": "O in APTES (which has no bond to the surface), bonded to C and Si", "atoms_like_it_with_itself": 3, "bond_lengths_ang": {"C": [1.43], "Si": [1.63]}, "height_over_the_clean_face's_outermost_heavy_atom_ang": 2.7, "binding_energy_eV": {"r²SCAN": 536.7, "HSE06": 536.66, "PBEsol": 536.76}, "shifts": [{"from": "free APTES's O bonded to C and Si", "eV": {"r²SCAN": -0.62, "HSE06": -0.62, "PBEsol": -0.65}, "initial-state_part_in_r²SCAN_eV": 0.19, "final-state_part_in_r²SCAN_eV": -0.81}], "in_r²SCAN": {"bader_charge_without_and_with_the_hole_e": [-1.4, -0.79], "species'_gain_of_bader_electrons_with_the_hole": 0.05, "range_of_the_like_atoms'_initial-state_shifts_from_this_one_eV": [-0.05, 0.01], "correction_for_the_hole's_images_already_included_eV": 2.59}}, {"line": "N 1s", "atom": "N3", "which_is": "N in APTES (which has no bond to the surface), bonded to 2 H and C", "atoms_like_it_with_itself": 1, "bond_lengths_ang": {"H": [1.02, 1.02], "C": [1.46]}, "hydrogen_bonds": ["accepted from N, 2.08 Å from the H", "donated to N, 2.03 Å from the H", "donated to N, 2.28 Å from the H"], "height_over_the_clean_face's_outermost_heavy_atom_ang": 1.3, "binding_energy_eV": {"r²SCAN": 402.53, "HSE06": 402.57, "PBEsol": 402.54}, "shifts": [{"from": "the substrate's own line", "eV": {"r²SCAN": 2.11, "HSE06": 2.14, "PBEsol": 1.99}, "initial-state_part_in_r²SCAN_eV": 1.1, "final-state_part_in_r²SCAN_eV": 1.01}, {"from": "free APTES's N bonded to 2 H and C", "eV": {"r²SCAN": -2.03, "HSE06": -1.99, "PBEsol": -2.07}, "initial-state_part_in_r²SCAN_eV": -0.56, "final-state_part_in_r²SCAN_eV": -1.47}], "in_r²SCAN": {"bader_charge_without_and_with_the_hole_e": [-1.23, -1.24], "species'_gain_of_bader_electrons_with_the_hole": 0.14, "correction_for_the_hole's_images_already_included_eV": 2.4}}, {"line": "C 1s", "atom": "C4", "which_is": "C in APTES (which has no bond to the surface), bonded to 2 H, N and C", "atoms_like_it_with_itself": 1, "bond_lengths_ang": {"H": [1.1, 1.1], "N": [1.46], "C": [1.53]}, "height_over_the_clean_face's_outermost_heavy_atom_ang": 2.8, "binding_energy_eV": {"r²SCAN": 289.97, "HSE06": 290.01, "PBEsol": 289.97}, "shifts": [{"from": "free APTES's C bonded to 2 H, N and C", "eV": {"r²SCAN": -0.97, "HSE06": -0.96, "PBEsol": -1.0}, "initial-state_part_in_r²SCAN_eV": -0.07, "final-state_part_in_r²SCAN_eV": -0.9}], "in_r²SCAN": {"bader_charge_without_and_with_the_hole_e": [0.41, -0.72], "species'_gain_of_bader_electrons_with_the_hole": 0.08, "correction_for_the_hole's_images_already_included_eV": 2.55}}, {"line": "C 1s", "atom": "C5", "which_is": "C in APTES (which has no bond to the surface), bonded to 2 H, O and C", "atoms_like_it_with_itself": 3, "bond_lengths_ang": {"H": [1.1, 1.1], "O": [1.43], "C": [1.51]}, "height_over_the_clean_face's_outermost_heavy_atom_ang": 2.8, "binding_energy_eV": {"r²SCAN": 291.09, "HSE06": 291.13, "PBEsol": 291.02}, "shifts": [{"from": "free APTES's C bonded to 2 H, O and C", "eV": {"r²SCAN": -0.8, "HSE06": -0.78, "PBEsol": -0.85}, "initial-state_part_in_r²SCAN_eV": 0.08, "final-state_part_in_r²SCAN_eV": -0.88}], "in_r²SCAN": {"bader_charge_without_and_with_the_hole_e": [0.53, -0.56], "species'_gain_of_bader_electrons_with_the_hole": 0.06, "range_of_the_like_atoms'_initial-state_shifts_from_this_one_eV": [-0.03, 0.13], "correction_for_the_hole's_images_already_included_eV": 2.57}}, {"line": "C 1s", "atom": "C6", "which_is": "C in APTES (which has no bond to the surface), bonded to 2 H, C and Si", "atoms_like_it_with_itself": 1, "bond_lengths_ang": {"H": [1.1, 1.1], "C": [1.53], "Si": [1.85]}, "height_over_the_clean_face's_outermost_heavy_atom_ang": 2.9, "binding_energy_eV": {"r²SCAN": 288.78, "HSE06": 288.84, "PBEsol": 288.85}, "shifts": [{"from": "free APTES's C bonded to 2 H, C and Si", "eV": {"r²SCAN": -0.68, "HSE06": -0.67, "PBEsol": -0.72}, "initial-state_part_in_r²SCAN_eV": 0.15, "final-state_part_in_r²SCAN_eV": -0.83}], "in_r²SCAN": {"bader_charge_without_and_with_the_hole_e": [-0.73, -1.4], "species'_gain_of_bader_electrons_with_the_hole": 0.07, "correction_for_the_hole's_images_already_included_eV": 2.58}}, {"line": "C 1s", "atom": "C7", "which_is": "C in APTES (which has no bond to the surface), bonded to 3 H and C", "atoms_like_it_with_itself": 3, "bond_lengths_ang": {"H": [1.09, 1.09, 1.09], "C": [1.51]}, "height_over_the_clean_face's_outermost_heavy_atom_ang": 2.8, "binding_energy_eV": {"r²SCAN": 289.49, "HSE06": 289.51, "PBEsol": 289.47}, "shifts": [{"from": "free APTES's C bonded to 3 H and C", "eV": {"r²SCAN": -0.83, "HSE06": -0.83, "PBEsol": -0.88}, "initial-state_part_in_r²SCAN_eV": 0.05, "final-state_part_in_r²SCAN_eV": -0.88}], "in_r²SCAN": {"bader_charge_without_and_with_the_hole_e": [0.01, -1.12], "species'_gain_of_bader_electrons_with_the_hole": 0.05, "range_of_the_like_atoms'_initial-state_shifts_from_this_one_eV": [-0.13, 0.25], "correction_for_the_hole's_images_already_included_eV": 2.56}}, {"line": "C 1s", "atom": "C8", "which_is": "C in APTES (which has no bond to the surface), bonded to 2 H and 2 C", "atoms_like_it_with_itself": 1, "bond_lengths_ang": {"H": [1.1, 1.1], "C": [1.53, 1.53]}, "height_over_the_clean_face's_outermost_heavy_atom_ang": 3.4, "binding_energy_eV": {"r²SCAN": 289.34, "HSE06": 289.38, "PBEsol": 289.36}, "shifts": [{"from": "free APTES's C bonded to 2 H and 2 C", "eV": {"r²SCAN": -0.85, "HSE06": -0.84, "PBEsol": -0.89}, "initial-state_part_in_r²SCAN_eV": 0.02, "final-state_part_in_r²SCAN_eV": -0.87}], "in_r²SCAN": {"bader_charge_without_and_with_the_hole_e": [0.03, -1.07], "species'_gain_of_bader_electrons_with_the_hole": 0.07, "correction_for_the_hole's_images_already_included_eV": 2.6}}], "agreement_of_the_functionals": {"shifts_whose_sign_they_agree_on": 10, "shifts_whose_sign_they_disagree_on": 0, "their_mean_span": "0.06 eV, or 5% of the shifts' mean size"}, "clean_face's_top_atoms'_binding_energies_in_r²SCAN_eV": ["N bonded to 2 H and Si, 0.0 Å deep: 402.16", "Si bonded to 4 N, 1.4 Å deep: 104.83", "N bonded to H and 2 Si, 1.5 Å deep: 400.95", "N bonded to 3 Si, 1.2 Å deep: 400.59", "Si bonded to 4 N, 2.9 Å deep: 104.71", "N bonded to 3 Si, 2.9 Å deep: 400.64"], "structure": {"about": "In Å, with z along the outward normal. The atoms with lines are numbered, and the rest of the species and the slab's nearest atoms follow.", "cell_ang": [[13.158, 0.0, 0.0], [-6.579, 11.395, 0.0], [0.0, 0.0, 26.0]], "atoms": ["Si1 0.00 0.00 0.00", "O2 -0.53 1.37 -0.70", "N3 4.15 0.80 -2.12", "C4 4.11 0.74 -0.66", "C5 -2.25 -1.36 -0.59", "C6 1.76 -0.27 -0.52", "C7 -1.13 3.69 -0.67", "C8 2.70 0.84 -0.05", "O -0.21 0.22 1.61", "C -0.21 -0.83 2.57", "C 1.17 -1.04 3.16", "C -1.47 2.31 -0.17", "O -0.83 -1.33 -0.48", "C -2.69 -2.77 -0.92", "H 3.85 -0.10 -2.51", "H 3.47 1.48 -2.45", "H 4.58 -0.19 -0.34", "H 4.72 1.55 -0.26", "H 2.78 0.85 1.04", "H 2.28 1.82 -0.33", "H 2.10 -1.24 -0.16", "H 1.76 -0.33 -1.61", "H -0.92 -0.54 3.36", "H -0.58 -1.75 2.12", "H 1.53 -0.11 3.60", "H 1.87 -1.36 2.39", "H 1.14 -1.81 3.93", "H -1.44 2.27 0.93", "H -2.47 2.02 -0.49", "H -1.18 3.74 -1.75", "H -0.13 3.98 -0.34", "H -1.85 4.42 -0.27", "H -2.70 -1.03 0.35", "H -2.57 -0.67 -1.38", "H -2.29 -3.08 -1.89", "H -3.78 -2.82 -0.98", "H -2.35 -3.47 -0.15", "N 3.88 -1.93 -3.38", "H 5.85 1.68 -2.90", "H 3.73 2.69 -4.19", "H 4.88 -1.89 -3.26", "H 2.40 -0.23 -4.21", "N 1.53 2.23 -3.39", "H 5.49 -0.02 -4.14", "H -1.80 2.03 -3.16", "H -3.36 1.76 -2.62", "H 3.46 -2.39 -2.58", "H 0.04 -1.91 -2.56", "H 1.13 1.30 -3.31", "H -1.04 3.90 -4.21", "H -1.04 -0.90 -3.32", "H 0.13 5.75 -2.56", "H 1.27 2.75 -2.56", "H -1.00 -3.64 -4.24", "H -5.07 -1.00 -2.57", "H -5.30 -2.50 -3.27", "H -1.77 -5.41 -3.29", "N -0.38 -1.65 -3.45", "N -0.37 5.95 -3.42", "H -2.93 -1.12 -4.23", "N -2.77 1.97 -3.41"]}, "run_times": ["the ground state of a slab in VASP, in PBEsol and then r²SCAN and then HSE06, with its answer to a field (196 atoms): 2,306 s on 16 vCPUs (Intel Xeon).", "a core hole of a slab in VASP, in PBEsol and then r²SCAN and then HSE06, 8 runs (196 atoms): 1,009 to 1,420 s each on 16 vCPUs (AMD EPYC, Intel Xeon)."]}